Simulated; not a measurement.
{"formula": "SrSn2", "space_group": "Fd-3m", "property": "Bader charges", "method": {"name": "r²SCAN, with Bader's analysis of the density", "program": "our DFT code", "known_error": "In our tests on over 100 crystals, our DFT code's and VASP's mean charges of an element differed by 0.01 e in the median, and by about 0.3 e at most, in perchlorates, where our DFT code's match a calculation with all the electrons."}, "notes": ["A Bader charge is not an oxidation state: in a salt it's usually smaller, and in an alloy it also counts how the atoms share the space.", "Our own script averages the atoms' charges, and gives any maximum of the density on a bond between two like atoms of a non-metal or metalloid to those atoms.", "Electrons between the atoms, as in an electride, count as an atom's unless the density has a maximum there.", "The values leave out spin–orbit coupling."], "caution": "The crystal's structure or ground state is in some doubt; see the notes after the results.", "values": {"mean_charges_e": {"Sr": 1.32, "Sn": -0.66}, "mean_basin_volumes_Å3": {"Sr": 22.3, "Sn": 34.3}}, "structure": {"origin_choice": 2, "cell": {"a": 8.995}, "sites": [["Sr", "8a", 0.125, 0.125, 0.125], ["Sn", "16d", 0.5, 0.5, 0.5]], "relaxed_in": "r²SCAN", "starting_structure": "a calculated one from the Alexandria database"}, "ground_state": {"method": "r²SCAN", "program": "our DFT code", "energy_above_hull_meV_per_atom": 143, "magnetic_order": "none"}, "notes_on_the_results": {"notes": ["The remaining notes are on the crystal's structure and ground state.", "The crystal lies 143 meV per atom above another structure of this formula, one built by analogy with a form of CaGe₂, in space group P6_3mc."]}, "run_times": {"this_property": ["Our DFT code, r²SCAN single point with Bader charges (6 atoms, 8×8×8 k-mesh): 14 s on 4 vCPUs (Intel Xeon)."]}}